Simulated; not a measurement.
{"formula": "Ni7Zn6Ge2", "space_group": "Fd-3m", "property": "optical response and colour of a metal", "method": {"name": "r²SCAN", "program": "dft", "known_error": "In our tests on 21 metals, its reflectance near 633 nm missed the measured one by 4 percentage points in the median, but by 19 to 28 in copper, TiN and AuAl₂, and in an earlier test by 38 in VN."}, "notes": ["The spectrum is that of independent particles, without local fields or spin–orbit coupling. The free electrons' damping isn't calculated, but taken as 0.1 eV. The transitions between bands are smeared by 0.1 eV, and their lifetimes, which would smooth peaks and dips, are left out.", "A reflectance is a flat surface's at normal incidence, and the colour is that of its mirror reflection in daylight. They and ε are means over polarisations. The film is free-standing and has that mean ε, and the sunlight is AM1.5G. The sphere is far smaller than the wavelength, and a value for a range is a mean over photon energy.", "The lowest plasmon is taken as the first energy at which ε₁ rises through zero with an ε₂ under 2, or under 5 if that zero is sharp. The strongest peak of energy loss can lie far higher. Over 8 eV ε₁ often grazes zero, so the plasmon can be many eV wide, and another zero could have counted. Its energy hasn't been tested against measurement."], "values": {"unscreened_plasma_energy_of_free_electrons_eV": 3.32, "lowest_plasmon_eV": 14.71, "interband_onset_eV": null, "reflectance_percent": {"450 nm": 38, "550 nm": 49, "633 nm": 58, "650 nm": 59}, "permittivity_at_633_nm": {"ε1": -6.0, "ε2": 11}, "interband_ε2": {"0.5 eV": 110, "0.75 eV": 75, "1 eV": 39, "1.25 eV": 20, "1.5 eV": 14, "2 eV": 11, "3 eV": 7.7, "5 eV": 9.0}, "plasmonic_quality_−ε1/ε2_at_633_nm": 0.54, "colour_CIELAB": {"L*": 76, "a*": 4, "b*": 13, "C*": 13}, "sunlight_absorbed_by_an_opaque_piece_percent": 37, "daylight_through_a_10_nm_film_percent": 41, "absorption_of_a_small_sphere_in_water_um2_per_um3": {"400 to 700 nm": 26, "700 to 1350 nm": 5.2}, "mean_interband_ε2_from_800_to_2500_nm": 46}, "structure": {"origin_choice": 2, "cell": {"a": 11.364}, "sites": [["Ni", "8a", 0.125, 0.125, 0.125], ["Ni", "48f", 0.3754, 0.125, 0.125], ["Zn", "16c", 0, 0, 0], ["Zn", "32e", 0.2511, 0.2511, 0.2511], ["Ge", "16d", 0.5, 0.5, 0.5]], "relaxed_in": "r²SCAN", "starting_structure": "a calculated one from the Materials Project"}, "ground_state": {"method": "r²SCAN", "program": "dft", "energy_above_hull_meV_per_atom": 22, "magnetic_order": "none"}, "notes_on_the_results": {"notes": ["The mean ε₁ first rises through zero at 2.64 eV, but with an ε₂ of 8.5 that is too damped to count as a plasmon. The lowest zero that is sharp, or has little loss, is the plasmon at 14.71 eV.", "Up to 8 eV, the mean ε₂ of the transitions between bands has a local peak of 14 at 4.0 eV. It is already over 1 at 0.3 eV, the lowest energy that is looked at, so no onset is given. A clear window, in which it stays under 1 just above the plasmon, is looked for only where the plasmon lies under 5 eV.", "Between 0.5 and 5 eV, a small sphere of it in water absorbs with its most prominent peak at 3.00 eV, where its cross-section for each volume is 30 μm² per μm³ and ε is 1.2 + 7.7i. By 5 eV that cross-section has risen further, to 57. The sphere's plasmon needs ε₁ near −3.5 and a small ε₂."]}, "run_times": {"this_property": ["r²SCAN single point with independent-particle optics (30 atoms, 6×6×6 k-mesh, 415 bands, k·p interpolation between the k-points): 4.3 min on 4 vCPUs (Intel Xeon 6975P-C)."]}}